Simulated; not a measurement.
{"property": "binding energies and charge levels of a defect pair", "host": "wurtzite AlN", "formula": "AlN", "space_group": "P6_3mc", "defect": "B on a site of Al next to Li on a site of Al", "symbol": "B_Al–Li_Al", "method": "The defects' values and the gaps are calculated by DFT, and not measured. The main ones are the hybrid HSE06's, with PBE0's and r²SCAN's beside them where those were obtained. The program is the DFT code, a plane-wave PAW code, at 420 eV, with one mean-value k-point in each supercell. In every functional the cell is held at r²SCAN's lattice, and the host's sites and the distances between them are r²SCAN's. At each charge r²SCAN relaxed many starts in the small cell (sites, bonds made or broken, spins and random moves), and the best of those in the main cell. HSE06 then relaxed the best few at the charges that might be stable, with further starts where a carrier might settle on one atom. PBE0, whose gap is wider, relaxed HSE06's lowest states again. Charged cells have Kumagai and Oba's correction (Phys. Rev. B 89, 195205), by our own code, with the static permittivity. Band edges are the perfect crystal's in the same functional, a hybrid's from a coarse mesh plus r²SCAN's change to a fine one, and they aren't shifted to the measured gap. As a check of the size, r²SCAN's lowest structures were relaxed again in the large cell. There is no spin–orbit coupling, dispersion term or vibrational energy. Each run's spin is collinear and fixed. Open shells with no net spin were tried only on dangling bonds in a covalent crystal, or where some moments had turned over by themselves. Holes on separate anions were mostly tried only with parallel spins, so their net spin is undecided.", "known_error": "Against 60 measured levels of pairs, most of them in Si and none a deep one in an oxide, this method's HSE06 missed by 0.09 eV on average and by at most 0.42, so close levels or spins may be in the wrong order, and 14 of the 60 came out metastable or at or beyond a band's edge. Against 18 measured binding energies HSE06 missed by 0.21 eV on average and by at most 0.74, nearly always binding too strongly. Other functionals' values weren't checked against measurements. Levels in wide-gap oxides and nitrides are probably less sure, since they move with the share of exact exchange. The large cell moved about 95% of r²SCAN's levels and bindings by 0.09 eV or less, though it tends to move a layered host's further. Searching 61 defects again, with three times the random moves, found a lower state in HSE06 for 5 of them, by 0.2 to 0.5 eV, and at 7 of 183 stable charges.", "definitions": "The two parts are nearest neighbours of their kinds of site, and an interstitial lies beside its partner or on an atom beside it. A binding energy is the separate parts' energy less the pair's, so it's positive where they attract. At a fixed charge the parts share it in the cheapest way that their counted states allow, which may leave a hole (h⁺) or an electron (e⁻) to the crystal. At a given Fermi level each has its own stable charge, and electrons come and go at that level. A neutral defect is the lowest of its neutral state and its charged ones with their carriers given to the crystal, at the band's edge or self-trapped. Each charge has the lowest sites, shape and spin that were found for it, so a level may join states on unlike sites. Levels are thermodynamic. Stable charges, structures and unlabelled values are HSE06's. A level at or just beyond an edge is of a localised state, and may lie inside the real gap, above all where HSE06's is too narrow. Another functional's values are for the same charges, from its own valence band, and may lie outside its own gap. They're left out where no such state was obtained in it, or its lowest isn't counted. A state isn't counted if a carrier has over 30% of its weight spread on the far half of the atoms, so shallow, hydrogen-like levels are missing, and such a donor or acceptor shows as charged across the gap. Nor is one in which the host breaks down at an extreme charge, by joining its anions with more holes than the parts bring or by further atoms leaving their sites, though most that have a milder charge's shape do count, as do most pairs with v_O at +2. Such states weren't searched in full. A state's energy is its cell's less the perfect cell's, with its electrons exchanged at the valence band's top and no reservoir for its atoms. Its nearest atoms are in Å from its middle. An atom's moment is the spin in its share of the cell, which can be a neighbour's dangling bond's. A small v is a vacancy.", "notes_with_values_in_HSE06_unless_they_name_another_method": ["Some of these results are doubtful; see the notes after them."], "band_gap_eV": {"HSE06": 5.6, "PBE0": 6.32, "r2SCAN": 4.88}, "binding_energies": {"at_fixed_charge": [{"reaction": "B_Al(+1) + Li_Al(+1) → B_Al–Li_Al(+2)", "doubt": "Undecided, since in HSE06 it would move by +0.8 eV with the rearranged states that aren't counted.", "binding_eV": {"HSE06": 0.5, "PBE0": 0.51, "r2SCAN": -0.01, "r2SCAN_in_the_large_cell": -0.01}}, {"reaction": "B_Al(+1) + Li_Al(0) → B_Al–Li_Al(+1)", "binding_eV": {"HSE06": 0.64, "PBE0": 0.64, "r2SCAN": 0.62, "r2SCAN_in_the_large_cell": 0.58}}, {"reaction": "B_Al(0) + Li_Al(0) → B_Al–Li_Al(0)", "binding_eV": {"HSE06": 0.52, "PBE0": 0.52, "r2SCAN": 0.52, "r2SCAN_in_the_large_cell": 0.46}}, {"reaction": "B_Al(0) + Li_Al(-1) → B_Al–Li_Al(-1)", "binding_eV": {"HSE06": 0.45, "PBE0": 0.46, "r2SCAN": 0.4, "r2SCAN_in_the_large_cell": 0.35}}, {"reaction": "B_Al(0) + Li_Al(-2) → B_Al–Li_Al(-2)", "binding_eV": {"HSE06": 0.18, "PBE0": 0.18, "r2SCAN": 0.19, "r2SCAN_in_the_large_cell": 0.18}}], "by_fermi_level_in_HSE06": [{"fermi_level": "the valence band's top", "reaction": "B_Al(+1) + Li_Al(+1) → B_Al–Li_Al(+2)", "doubt": "Undecided, since in HSE06 it would move by +0.7 eV with the rearranged states that aren't counted.", "binding_eV": {"HSE06": 0.5}}, {"fermi_level": "mid-gap", "reaction": "B_Al(0) + Li_Al(-2) → B_Al–Li_Al(-2)", "binding_eV": {"HSE06": 0.18}}, {"fermi_level": "the conduction band's bottom", "reaction": "B_Al(0) + Li_Al(-2) → B_Al–Li_Al(-2)", "binding_eV": {"HSE06": 0.18}}], "between_neutral_defects_in_HSE06": {"binding_eV": {"HSE06": 0.52}, "with_their_carriers_in_the_crystal": []}, "further_apart_in_r2SCAN": {"charge": -2, "about": "Some pairings beyond nearest neighbours, on the nearest pair's kinds of site, each relaxed once at its spin, with no search. A negative energy means that it's bound more strongly.", "pairings": [{"sites_apart_Å": 4.37, "energy_above_the_nearest_pair_eV": {"r2SCAN": 0.16}}, {"sites_apart_Å": 4.37, "energy_above_the_nearest_pair_eV": {"r2SCAN": 0.19}}, {"sites_apart_Å": 4.37, "energy_above_the_nearest_pair_eV": {"r2SCAN": 0.2}}]}}, "stable_charges_in_HSE06": [2, 1, 0, -1, -2], "charge_transition_levels": [{"transition": "(+2/+1)", "above_valence_band_eV": {"HSE06": 0.35, "PBE0": 0.72, "r2SCAN": -0.54, "r2SCAN_in_the_large_cell": -0.52}, "below_conduction_band_in_HSE06_eV": 5.25}, {"transition": "(+1/0)", "above_valence_band_eV": {"HSE06": 0.65, "PBE0": 1.04, "r2SCAN": 0.14, "r2SCAN_in_the_large_cell": 0.16}, "below_conduction_band_in_HSE06_eV": 4.94}, {"transition": "(0/-1)", "above_valence_band_eV": {"HSE06": 1.17, "PBE0": 1.53, "r2SCAN": 0.75, "r2SCAN_in_the_large_cell": 0.74}, "below_conduction_band_in_HSE06_eV": 4.43}, {"transition": "(-1/-2)", "above_valence_band_eV": {"HSE06": 2.08, "PBE0": 2.46, "r2SCAN": 1.56, "r2SCAN_in_the_large_cell": 1.53}, "below_conduction_band_in_HSE06_eV": 3.52}], "parts_alone": {"B_Al": {"stable_charges_in_HSE06": [1, 0], "charge_transition_levels": [{"transition": "(+1/0)", "above_valence_band_eV": {"HSE06": 0.54, "PBE0": 0.92, "r2SCAN": 0.04, "r2SCAN_in_the_large_cell": 0.04}, "below_conduction_band_in_HSE06_eV": 5.06}]}, "Li_Al": {"stable_charges_in_HSE06": [1, 0, -1, -2], "charge_transition_levels": [{"transition": "(+1/0)", "above_valence_band_eV": {"HSE06": 0.48, "PBE0": 0.85, "r2SCAN": 0.08, "r2SCAN_in_the_large_cell": 0.07}, "below_conduction_band_in_HSE06_eV": 5.12}, {"transition": "(0/-1)", "above_valence_band_eV": {"HSE06": 1.1, "PBE0": 1.47, "r2SCAN": 0.63, "r2SCAN_in_the_large_cell": 0.63}, "below_conduction_band_in_HSE06_eV": 4.5}, {"transition": "(-1/-2)", "above_valence_band_eV": {"HSE06": 1.81, "PBE0": 2.18, "r2SCAN": 1.35, "r2SCAN_in_the_large_cell": 1.36}, "below_conduction_band_in_HSE06_eV": 3.79}]}}, "states": [{"method": "HSE06", "charge": 3, "stable_for_fermi_levels_eV": null, "net_spin_μB": 1, "structure": "One N lies 0.96 Å from a 4-fold site of Al, with 1 N at 1.42 Å and 1 B at 1.47 Å. One B lies 0.52 Å from a 4-fold site of Al, with 3 N at 1.47 to 1.48 Å. One Li lies on a 4-fold site of Al, with 3 N at 1.93 to 2.03 Å. A 4-fold site of N is empty, 1.60 Å from the N, 2.21 Å from the B and 2.05 Å from the Li. Of the host's other atoms, these have drawn together: Al–N from 3.08 to 2.27 Å. Its largest moments, in μB, are 0.73 on N, 0.72 on N, -0.68 on N, -0.16 on N, 0.11 on Li and 0.10 on N. With opposed moments it may be a broken-symmetry stand-in, in which case the true spin state and the gaps to other spins may differ.", "energy_eV": {"HSE06": 722.695}, "of_which_Kumagai_Oba_correction_eV": 1.377}, {"method": "HSE06", "charge": 2, "stable_for_fermi_levels_eV": [0.0, 0.35], "net_spin_μB": 2, "structure": "One N lies 0.96 Å from a 4-fold site of Al, with 1 N at 1.42 Å and 1 B at 1.48 Å. One B lies 0.53 Å from a 4-fold site of Al, with 3 N at 1.47 to 1.48 Å. One Li lies on a 4-fold site of Al, with 3 N at 1.86 to 2.13 Å. A 4-fold site of N is empty, 1.61 Å from the N, 2.21 Å from the B and 2.11 Å from the Li. Its largest moments, in μB, are 0.75 on N, 0.68 on N and 0.16 on N.", "energy_eV": {"HSE06": 722.412}, "of_which_Kumagai_Oba_correction_eV": 0.528, "nearest_atoms": ["N -1.12 -0.78 -0.25", "B 0.03 -1.37 0.47", "Li 1.43 1.54 0.23", "N -1.95 -1.90 -0.51", "N 1.10 -2.01 -0.30", "N -0.20 -1.25 1.92", "N 2.84 0.57 -0.48", "N 1.20 1.51 2.12", "Al -2.09 1.45 0.18", "N 1.22 3.53 -0.53", "Al -3.59 -1.13 0.14", "Al -0.35 0.60 -2.99"], "next_state_found": {"method": "HSE06", "higher_by_eV": {"HSE06": 0.0}, "net_spin_μB": 0, "structure": "One N lies 0.96 Å from a 4-fold site of Al, with 1 N at 1.42 Å and 1 B at 1.48 Å. One B lies 0.53 Å from a 4-fold site of Al, with 3 N at 1.47 to 1.48 Å. One Li lies on a 4-fold site of Al, with 3 N at 1.86 to 2.14 Å. A 4-fold site of N is empty, 1.61 Å from the N, 2.21 Å from the B and 2.11 Å from the Li. Its largest moments, in μB, are 0.75 on N, -0.68 on N and -0.16 on N. With opposed moments it may be a broken-symmetry stand-in, in which case the true spin state and the gaps to other spins may differ."}}, {"method": "HSE06", "charge": 1, "stable_for_fermi_levels_eV": [0.35, 0.65], "net_spin_μB": 1, "structure": "One N lies 0.96 Å from a 4-fold site of Al, with 1 N at 1.42 Å and 1 B at 1.47 Å. One B lies 0.53 Å from a 4-fold site of Al, with 3 N at 1.47 to 1.48 Å. One Li lies on a 4-fold site of Al, with 3 N at 1.91 to 1.94 Å. A 4-fold site of N is empty, 1.61 Å from the N, 2.21 Å from the B and 2.18 Å from the Li. Its largest moments, in μB, are 0.69 on N and 0.15 on N.", "energy_eV": {"HSE06": 722.758}, "of_which_Kumagai_Oba_correction_eV": 0.086, "nearest_atoms": ["N -1.12 -0.82 -0.26", "B 0.02 -1.39 0.47", "Li 1.45 1.62 0.23", "N -1.96 -1.93 -0.52", "N 1.10 -2.04 -0.30", "N -0.21 -1.28 1.92", "N 2.84 0.53 -0.47", "N 1.21 3.38 -0.48", "N 1.21 1.46 2.16", "Al -2.09 1.45 0.17", "Al -0.34 0.58 -2.96", "Al -3.59 -1.15 0.14"], "next_state_found": {"method": "HSE06", "higher_by_eV": {"HSE06": 0.09}, "net_spin_μB": 3, "structure": "One Li lies on a 4-fold site of Al, with 4 N at 1.91 to 2.27 Å. One B lies 0.47 Å from a 4-fold site of Al, with 3 N at 1.46 to 1.56 Å. Those two atoms are 2.69 Å apart. Its largest moments, in μB, are 0.79 on N, 0.75 on N, 0.72 on N and 0.12 on N."}}, {"method": "HSE06", "charge": 0, "stable_for_fermi_levels_eV": [0.65, 1.17], "net_spin_μB": 2, "structure": "One B lies on a 4-fold site of Al, with 4 N at 1.61 to 1.66 Å. One Li lies on a 4-fold site of Al, with 4 N at 1.89 to 2.33 Å. Those two atoms are 3.28 Å apart. Its largest moments, in μB, are 0.76 on N and 0.72 on N.", "energy_eV": {"HSE06": 723.412}, "of_which_Kumagai_Oba_correction_eV": 0, "nearest_atoms": ["B -1.64 -0.01 0.10", "Li 1.64 0.01 -0.10", "N -0.46 -0.92 -0.51", "N -1.59 1.54 -0.45", "N -1.58 -0.03 1.75", "N -2.96 -0.83 -0.46", "N 1.54 1.85 -0.53", "N 3.19 -1.00 -0.52", "N 1.54 -0.04 2.17"], "next_state_found": {"method": "HSE06", "higher_by_eV": {"HSE06": 0.02}, "net_spin_μB": 2, "structure": "One Li lies on a 4-fold site of Al, with 4 N at 1.92 to 2.34 Å. One B lies 0.47 Å from a 4-fold site of Al, with 3 N at 1.46 to 1.56 Å. Those two atoms are 2.74 Å apart. Its largest moments, in μB, are 0.78 on N and 0.73 on N."}}, {"method": "HSE06", "charge": -1, "stable_for_fermi_levels_eV": [1.17, 2.08], "net_spin_μB": 1, "structure": "One B lies on a 4-fold site of Al, with 4 N at 1.60 to 1.67 Å. One Li lies on a 4-fold site of Al, with 4 N at 1.94 to 2.47 Å. Those two atoms are 3.34 Å apart. Its largest moments, in μB, are 0.78 on N.", "energy_eV": {"HSE06": 724.577}, "of_which_Kumagai_Oba_correction_eV": 0.305, "nearest_atoms": ["B 1.67 -0.04 -0.01", "Li -1.67 0.04 0.01", "N 0.51 -0.94 -0.63", "N 1.62 -0.06 1.63", "N 1.62 1.52 -0.57", "N 3.01 -0.85 -0.58", "N -1.51 1.84 -0.68", "N -3.17 -1.02 -0.67", "N -1.50 -0.07 1.97"], "next_state_found": {"method": "HSE06", "higher_by_eV": {"HSE06": 0.14}, "net_spin_μB": 1, "structure": "One B lies on a 4-fold site of Al, with 4 N at 1.61 to 1.67 Å. One Li lies on a 4-fold site of Al, with 4 N at 1.94 to 2.40 Å. Those two atoms are 3.28 Å apart. Its largest moments, in μB, are 0.79 on N."}}, {"method": "HSE06", "charge": -2, "stable_for_fermi_levels_eV": [2.08, 5.6], "net_spin_μB": 0, "structure": "One B lies on a 4-fold site of Al, with 4 N at 1.55 to 1.72 Å. One Li lies on a 4-fold site of Al, with 4 N at 2.00 to 2.13 Å. Those two atoms are 3.07 Å apart.", "energy_eV": {"HSE06": 726.658}, "of_which_Kumagai_Oba_correction_eV": 1.024, "nearest_atoms": ["B 1.53 -0.04 0.00", "Li -1.53 0.04 0.00", "N 0.33 -0.83 -0.55", "N 1.55 0.01 1.68", "N 2.97 -0.78 -0.53", "N 1.55 1.60 -0.54", "N -1.58 1.93 -0.64", "N -1.57 0.02 2.05", "N -3.23 -0.94 -0.63"], "next_state_found": {"method": "HSE06", "higher_by_eV": {"HSE06": 0.09}, "net_spin_μB": 0, "structure": "One B lies on a 4-fold site of Al, with 4 N at 1.54 to 1.72 Å. One Li lies on a 4-fold site of Al, with 4 N at 2.01 to 2.09 Å. Those two atoms are 2.98 Å apart."}}, {"method": "HSE06", "charge": -3, "stable_for_fermi_levels_eV": null, "net_spin_μB": 1, "structure": "One B lies 0.43 Å from a 4-fold site of Al, with 3 N at 1.47 to 1.59 Å. One Li lies on a 4-fold site of Al, with 4 N at 1.99 to 2.14 Å. Those two atoms are 2.71 Å apart. Its largest moments, in μB, are 0.21 on Al and 0.20 on Al.", "energy_eV": {"HSE06": 733.519}, "of_which_Kumagai_Oba_correction_eV": 1.994}], "search": {"charges_tried": [-4, -3, -2, -1, 0, 1, 2, 3, 4], "r2SCAN_relaxations_in_the_small_cell": 541, "r2SCAN_relaxations_in_the_main_cell": 84, "HSE06_relaxations": 52}, "host_crystal": {"lattice": "relaxed in r²SCAN", "primitive_cell_Å": ["3.1066 0.0000 0.0000", "-1.5533 2.6904 0.0000", "0.0000 0.0000 4.9785"], "atoms_Å": ["Al 0.0000 1.7936 0.0010", "Al 1.5533 0.8968 2.4902", "N 0.0000 1.7936 1.9008", "N 1.5533 0.8968 4.3900"], "static_permittivity_in_r2SCAN_xx_yy_zz": [7.7, 7.7, 9.1], "supercells": {"small": {"atoms": 72, "nearest_image_Å": 9.6}, "main": {"atoms": 160, "nearest_image_Å": 12.4, "matrix": [[-4, 0, 0], [1, -2, 2], [2, 5, 0]], "k_point": [0.188, 0.145, 0.25]}, "large": {"atoms": 320, "nearest_image_Å": 15.9}}}, "notes_on_the_results": {"notes_with_values_in_HSE06_unless_they_name_another_method": ["B_Al–Li_Al(+2) has another spin within 0.1 eV, so its spin is undecided.", "B_Al–Li_Al(+2) has more of the host's atoms off their sites than at -2, so its further carriers may be held by the rearranged host as much as by the defect.", "B_Al–Li_Al(+1) has another spin within 0.1 eV, so its spin is undecided.", "B_Al–Li_Al(+1) has more of the host's atoms off their sites than at -2, so its further carriers may be held by the rearranged host as much as by the defect.", "B_Al–Li_Al(+2) has a state in which atoms of the host have joined or left their sites to take the further holes, which isn't counted. It would lie under the less positive charges for a Fermi level below 0.92 eV. The state that is given lies 0.83 eV above it.", "B_Al–Li_Al(+3) has a state in which atoms of the host have joined or left their sites to take the further holes, which isn't counted. It would lie under the less positive charges for a Fermi level below 0.66 eV.", "B_Al–Li_Al(+4) has a state in which atoms of the host have joined or left their sites to take the further holes, which isn't counted. It would lie under the less positive charges for a Fermi level below 0.50 eV.", "Li_Al(+1) has another spin within 0.1 eV, so its spin is undecided.", "Li_Al(+3) has a state in which atoms of the host have joined or left their sites to take the further holes, which isn't counted. It would lie under the less positive charges for a Fermi level below 0.23 eV.", "Li_Al(+4) has a state in which atoms of the host have joined or left their sites to take the further holes, which isn't counted. It would lie under the less positive charges for a Fermi level below 0.09 eV."]}, "run_times": ["search of many r²SCAN relaxations, four at a time, in the small cell, 12 runs (72 atoms): 419 to 1,122 s each on 16 vCPUs (AMD EPYC, Intel Xeon).", "r²SCAN relaxation, in the main cell, 88 runs: 26 to 174 s each on 8 vCPUs (AMD EPYC, Intel Xeon).", "HSE06 band edges, in the primitive cell (4 atoms): 8 s on 32 vCPUs (AMD EPYC).", "r²SCAN band edges, in the primitive cell, 2 runs (4 atoms): 6 to 10 s each on 32 vCPUs (AMD EPYC).", "HSE06 relaxation, in the main cell, 53 runs: 5 to 15 s each on one H100.", "r²SCAN relaxation, in the large cell: 29 s on 32 vCPUs (AMD EPYC).", "r²SCAN relaxation, in the large cell, 5 runs: 5 to 8 s each on one H100.", "PBE0 relaxation, in the main cell, 6 runs: 4 to 7 s each on one H100.", "PBE0 band edges, in the primitive cell (4 atoms): 9 s on 32 vCPUs (AMD EPYC)."]}